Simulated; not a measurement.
{"formula": "Cs2HfBr6", "space_group": "Fm-3m", "property": "orbital make-up of the electronic states", "method": {"name": "r²SCAN+rVV10, with Löwdin's projections of the states", "program": "our DFT code", "known_error": "In our tests on 61 crystals, our DFT code and VASP agreed within 0.05 eV on a centre and 1 point on a share nine times in ten, but another choice of orbitals often changes a share by 10 to 60% of itself, and typically moves a centre by 0.1 eV, or by 0.3 for an early metal's d and 0.7 for a metal's p."}, "notes": ["Our DFT code projects the states on free atoms' orbitals, made orthogonal by Löwdin's method, and our own script averages over energy, so counts and shares are approximate.", "A shell's centre is the mean energy of the middle 80% of its filled states, over all its element's atoms, and its marks are the means around their 10% and 90% points. Its count includes its share of the bonds, so a formally empty shell has one too.", "Energies are from the valence-band top, and states are counted down to −17 eV. A shell may have gaps between its marks, so its centre is a mean and needn't be a level. Weight in a distant band can pull a mark far out, and the centre too.", "The shares of the highest filled and the lowest empty state are means over any states that are degenerate with them. Those within 0.3 eV can differ, since a flatter band nearby can outweigh that state.", "The rest of the states lies in shells that aren't named, such as most elements' outer s, or in no orbital, as between the atoms. Most metals' empty p shells aren't projected on, so their neighbours' counts and shares take in part of that weight.", "The empty d shell of Cs isn't projected on, so the other atoms' shares take in part of that weight.", "These states are calculated without spin–orbit coupling, which would split Br 4p, Cs 5p and Hf 5d.", "The remaining notes are on the crystal's structure and ground state.", "The gap of a halide in r²SCAN+rVV10 is typically 25 to 35% too narrow, by our tests.", "With spin–orbit coupling a gap in r²SCAN+rVV10 is usually too narrow, so it needn't be nearer the real one than the gap without."], "structure": {"cell": {"a": 10.764}, "sites": [["Cs", "8c", 0.25, 0.25, 0.25], ["Hf", "4a", 0, 0, 0], ["Br", "24e", 0.2427, 0, 0]], "relaxed_in": "r²SCAN+rVV10", "starting_structure": "a calculated one from the Materials Project"}, "values": {"filled_shells": {"Cs 5p": {"electrons_per_atom": 6.0, "centre_eV": -6.49, "lower_mark_eV": -6.6, "upper_mark_eV": -6.4}, "Hf 5d": {"electrons_per_atom": 2.5, "centre_eV": null, "lower_mark_eV": null, "upper_mark_eV": -1.8}, "Br 4p": {"electrons_per_atom": 5.5, "centre_eV": -1.35, "lower_mark_eV": -2.7, "upper_mark_eV": -0.3}}, "shares_within_0.3_eV_of_the_valence_band_top_percent": {"Br 4p": 99, "the rest": 1}, "shares_within_0.3_eV_of_the_conduction_band_bottom_percent": {"Hf 5d": 76, "Br 4p": 16, "the rest": 8}, "shares_of_the_highest_filled_state_percent": {"Br 4p": 100}, "shares_of_the_lowest_empty_state_percent": {"Hf 5d": 78, "Br 4p": 11, "the rest": 11}}, "ground_state": {"method": "r²SCAN+rVV10", "program": "our DFT code", "energy_above_hull_meV_per_atom": 0, "magnetic_order": "none"}, "notes_on_the_results": {"notes": ["Part of Hf 5d lies far down, among the s bands, which pull its lower mark down to −12.0 eV, and can pull its centre too, which comes out at −3.00 eV, so neither is given as a value.", "The highest energy at which Cs 5p holds most of the states is −6.38 eV, and the next band begins 2.50 eV above that."]}, "run_times": {"this_property": ["Our DFT code, r²SCAN+rVV10 single point with density of states (9 atoms, 4×4×4 k-mesh, 9×9×9 k-mesh for the density of states): 9 s on 16 vCPUs (Intel Xeon)."]}}